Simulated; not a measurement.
{"series": "Wet etching of Si(OSiH₃)F₂–OSiH₃, with 1 further water molecule", "what_changes": "the etchant", "about": "These values are gathered from the members' own records, and the series may have further members that aren't given here. A pair of members is compared in the methods that have both. The methods disagree on it if two put it in opposite orders, each by more than any stated margin, and it's otherwise too close to tell if one is within that margin. Signs are counted likewise. A percentage is null where the mean size is within the margin. Agreement between methods doesn't show that they're right.", "quantities": [{"quantity": "the free-energy barrier at 25 °C, in kJ/mol, as the largest rise from the separate reactants, their complex or an intermediate", "methods_and_checks": ["Each cluster is a free molecule, whose name gives the bond that breaks after a dash, or as atoms 1 and 2 of its SMILES, and one step's rate isn't a film's etch rate. The functionals' values are def2-TZVPD single points by PySCF 2.15.1, in SMD water unless another continuum is named, on B3LYP-D4's structures, which a learned potential proposed, and with B3LYP-D4's vibrations. Any CCSD(T) is Psi4 1.11's DLPNO, with MP2's correction to the basis limit and ωB97M-V's solvation. The separate reactants are the cluster alone, and the etchant with its waters, each at 1 mol/L but for water, which is pure. Every method's barrier is along the path whose top is the lowest found by ωB97M-V, though it may start from a minimum beside that path, and every method's highest free energy is on that same path, which needn't be the lowest by the other methods. These calculations missed their check against measurements. ωB97M-V's barriers are 13 kJ/mol (17%) off on average for molecules in water, and order 49 of 53 clearly different pairs rightly, but its differences are about as far off as the measured ones are large. Against films' etch rates it's 27 kJ/mol (30%) off for Si, Ge and their compounds, and 44 (54%) too low for metals' oxides. It orders only 24 of 35 clear pairs of films rightly, and wrongly makes nitride faster than silica in dilute HF, and Ge slower than Si in H₂O₂.", {"for": ["OH⁻", "H₃O⁺ (hydrolysis)", "F⁻", "HF₂⁻"], "about": "The continuum alone hydrates a small ion too weakly, so with few waters the separate reactants lie too high, by tens of kJ/mol where there are none, and the levels above them are too low. The barrier can still be much higher, with so little water to carry a proton or hydrate the group that leaves."}, {"for": ["OH⁻", "H₃O⁺ (hydrolysis)"], "about": "Water's own path also runs in such a bath, so a barrier above water's doesn't mean that this etchant slows the step."}], "members": [{"member": "water", "note": "Associative.", "ωB97M-V": 71.4, "PBE0-D3(BJ)": 70.8, "r²SCAN-D4": 60.3, "LC-ωPBE-D3(BJ)": 71.4, "CCSD(T)": 84.6, "ωB97M-V in C-PCM": 78.2}, {"member": "OH⁻", "note": "Associative.", "ωB97M-V": 65.0, "PBE0-D3(BJ)": 59.1, "r²SCAN-D4": 59.4, "LC-ωPBE-D3(BJ)": 67.7, "CCSD(T)": 63.3, "ωB97M-V in C-PCM": 63.5}, {"member": "H₃O⁺ (hydrolysis)", "note": "Associative.", "ωB97M-V": 105.3, "PBE0-D3(BJ)": 108.0, "r²SCAN-D4": 104.9, "LC-ωPBE-D3(BJ)": 104.3, "CCSD(T)": 111.1, "ωB97M-V in C-PCM": 112.9}, {"member": "HF", "note": "Associative.", "ωB97M-V": 49.6, "PBE0-D3(BJ)": 54.7, "r²SCAN-D4": 44.6, "LC-ωPBE-D3(BJ)": 53.6, "CCSD(T)": 58.6, "ωB97M-V in C-PCM": 63.9}, {"member": "F⁻", "note": "Associative.", "ωB97M-V": 85.9, "PBE0-D3(BJ)": 84.3, "r²SCAN-D4": 77.7, "LC-ωPBE-D3(BJ)": 83.9, "CCSD(T)": 95.0, "ωB97M-V in C-PCM": 82.5}, {"member": "HF₂⁻", "note": "Associative.", "ωB97M-V": 36.4, "PBE0-D3(BJ)": 49.1, "r²SCAN-D4": 31.7, "LC-ωPBE-D3(BJ)": 46.5, "CCSD(T)": 48.6, "ωB97M-V in C-PCM": 38.3}, {"member": "H₃PO₄", "note": "Associative.", "ωB97M-V": 55.6, "PBE0-D3(BJ)": 50.3, "r²SCAN-D4": 46.0, "LC-ωPBE-D3(BJ)": 49.1, "ωB97M-V in C-PCM": 57.0}], "agreement": {"margin": 4.0, "all methods": {"on_each_member's_sign": {"agree": 7, "disagree": 0}, "on_each_pair's_order": {"agree": 17, "disagree": 1, "too_close_to_tell": 3}}, "PBE0-D3(BJ) against ωB97M-V": {"on_each_member's_sign": {"agree": 7, "disagree": 0}, "on_each_pair's_order": {"agree": 19, "disagree": 1, "too_close_to_tell": 1}, "mean_difference": 1.01, "mean_absolute_difference_as_percent_of_the_mean_size": 7.2, "mean_absolute_difference_in_changes_between_members_as_percent_of_their_mean_size": 27.4}, "r²SCAN-D4 against ωB97M-V": {"on_each_member's_sign": {"agree": 7, "disagree": 0}, "on_each_pair's_order": {"agree": 19, "disagree": 0, "too_close_to_tell": 2}, "mean_difference": -6.37, "mean_absolute_difference_as_percent_of_the_mean_size": 9.5, "mean_absolute_difference_in_changes_between_members_as_percent_of_their_mean_size": 15.3}, "LC-ωPBE-D3(BJ) against ωB97M-V": {"on_each_member's_sign": {"agree": 7, "disagree": 0}, "on_each_pair's_order": {"agree": 18, "disagree": 1, "too_close_to_tell": 2}, "mean_difference": 1.04, "mean_absolute_difference_as_percent_of_the_mean_size": 5.6, "mean_absolute_difference_in_changes_between_members_as_percent_of_their_mean_size": 22.2}, "ωB97M-V in C-PCM against ωB97M-V": {"on_each_member's_sign": {"agree": 7, "disagree": 0}, "on_each_pair's_order": {"agree": 19, "disagree": 1, "too_close_to_tell": 1}, "mean_difference": 3.87, "mean_absolute_difference_as_percent_of_the_mean_size": 7.9, "mean_absolute_difference_in_changes_between_members_as_percent_of_their_mean_size": 26.0}, "CCSD(T) against ωB97M-V": {"on_each_member's_sign": {"agree": 6, "disagree": 0}, "on_each_pair's_order": {"agree": 15, "disagree": 0}, "mean_difference": 7.93, "mean_absolute_difference_as_percent_of_the_mean_size": 12.3, "mean_absolute_difference_in_changes_between_members_as_percent_of_their_mean_size": 20.4}}}, {"quantity": "the path's highest free energy above the separate reactants at 25 °C, in kJ/mol", "methods_and_checks": ["Each cluster is a free molecule, whose name gives the bond that breaks after a dash, or as atoms 1 and 2 of its SMILES, and one step's rate isn't a film's etch rate. The functionals' values are def2-TZVPD single points by PySCF 2.15.1, in SMD water unless another continuum is named, on B3LYP-D4's structures, which a learned potential proposed, and with B3LYP-D4's vibrations. Any CCSD(T) is Psi4 1.11's DLPNO, with MP2's correction to the basis limit and ωB97M-V's solvation. The separate reactants are the cluster alone, and the etchant with its waters, each at 1 mol/L but for water, which is pure. Every method's barrier is along the path whose top is the lowest found by ωB97M-V, though it may start from a minimum beside that path, and every method's highest free energy is on that same path, which needn't be the lowest by the other methods. These calculations missed their check against measurements. ωB97M-V's barriers are 13 kJ/mol (17%) off on average for molecules in water, and order 49 of 53 clearly different pairs rightly, but its differences are about as far off as the measured ones are large. Against films' etch rates it's 27 kJ/mol (30%) off for Si, Ge and their compounds, and 44 (54%) too low for metals' oxides. It orders only 24 of 35 clear pairs of films rightly, and wrongly makes nitride faster than silica in dilute HF, and Ge slower than Si in H₂O₂.", {"for": ["OH⁻", "H₃O⁺ (hydrolysis)", "F⁻", "HF₂⁻"], "about": "The continuum alone hydrates a small ion too weakly, so with few waters the separate reactants lie too high, by tens of kJ/mol where there are none, and the levels above them are too low. The barrier can still be much higher, with so little water to carry a proton or hydrate the group that leaves."}, {"for": ["OH⁻", "H₃O⁺ (hydrolysis)"], "about": "Water's own path also runs in such a bath, so a barrier above water's doesn't mean that this etchant slows the step."}], "members": [{"member": "water", "ωB97M-V": 71.4, "PBE0-D3(BJ)": 70.8, "r²SCAN-D4": 60.3, "LC-ωPBE-D3(BJ)": 71.4, "CCSD(T)": 84.6, "ωB97M-V in C-PCM": 78.2}, {"member": "OH⁻", "ωB97M-V": 20.9, "PBE0-D3(BJ)": 27.5, "r²SCAN-D4": 18.7, "LC-ωPBE-D3(BJ)": 27.9, "CCSD(T)": 27.9, "ωB97M-V in C-PCM": 13.9}, {"member": "H₃O⁺ (hydrolysis)", "ωB97M-V": 105.3, "PBE0-D3(BJ)": 108.0, "r²SCAN-D4": 104.9, "LC-ωPBE-D3(BJ)": 104.3, "CCSD(T)": 111.1, "ωB97M-V in C-PCM": 112.9}, {"member": "HF", "ωB97M-V": 49.6, "PBE0-D3(BJ)": 54.7, "r²SCAN-D4": 44.6, "LC-ωPBE-D3(BJ)": 53.6, "CCSD(T)": 58.6, "ωB97M-V in C-PCM": 63.9}, {"member": "F⁻", "ωB97M-V": 33.3, "PBE0-D3(BJ)": 40.1, "r²SCAN-D4": 30.1, "LC-ωPBE-D3(BJ)": 40.0, "CCSD(T)": 44.5, "ωB97M-V in C-PCM": 35.6}, {"member": "HF₂⁻", "ωB97M-V": 35.4, "PBE0-D3(BJ)": 49.1, "r²SCAN-D4": 29.1, "LC-ωPBE-D3(BJ)": 46.5, "CCSD(T)": 48.6, "ωB97M-V in C-PCM": 38.1}, {"member": "H₃PO₄", "ωB97M-V": 55.6, "PBE0-D3(BJ)": 50.3, "r²SCAN-D4": 46.0, "LC-ωPBE-D3(BJ)": 49.1, "ωB97M-V in C-PCM": 57.0}], "agreement": {"margin": 4.0, "all methods": {"on_each_member's_sign": {"agree": 7, "disagree": 0}, "on_each_pair's_order": {"agree": 18, "disagree": 1, "too_close_to_tell": 2}}, "PBE0-D3(BJ) against ωB97M-V": {"on_each_member's_sign": {"agree": 7, "disagree": 0}, "on_each_pair's_order": {"agree": 18, "disagree": 1, "too_close_to_tell": 2}, "mean_difference": 4.14, "mean_absolute_difference_as_percent_of_the_mean_size": 11.0, "mean_absolute_difference_in_changes_between_members_as_percent_of_their_mean_size": 21.7}, "r²SCAN-D4 against ωB97M-V": {"on_each_member's_sign": {"agree": 7, "disagree": 0}, "on_each_pair's_order": {"agree": 19, "disagree": 0, "too_close_to_tell": 2}, "mean_difference": -5.4, "mean_absolute_difference_as_percent_of_the_mean_size": 10.2, "mean_absolute_difference_in_changes_between_members_as_percent_of_their_mean_size": 14.3}, "LC-ωPBE-D3(BJ) against ωB97M-V": {"on_each_member's_sign": {"agree": 7, "disagree": 0}, "on_each_pair's_order": {"agree": 18, "disagree": 1, "too_close_to_tell": 2}, "mean_difference": 3.04, "mean_absolute_difference_as_percent_of_the_mean_size": 9.8, "mean_absolute_difference_in_changes_between_members_as_percent_of_their_mean_size": 21.6}, "ωB97M-V in C-PCM against ωB97M-V": {"on_each_member's_sign": {"agree": 7, "disagree": 0}, "on_each_pair's_order": {"agree": 19, "disagree": 1, "too_close_to_tell": 1}, "mean_difference": 4.01, "mean_absolute_difference_as_percent_of_the_mean_size": 11.3, "mean_absolute_difference_in_changes_between_members_as_percent_of_their_mean_size": 23.1}, "CCSD(T) against ωB97M-V": {"on_each_member's_sign": {"agree": 6, "disagree": 0}, "on_each_pair's_order": {"agree": 14, "disagree": 0, "too_close_to_tell": 1}, "mean_difference": 9.9, "mean_absolute_difference_as_percent_of_the_mean_size": 18.8, "mean_absolute_difference_in_changes_between_members_as_percent_of_their_mean_size": 10.5}}}, {"quantity": "the free energy of the whole reaction with the neutral reagent, between separate molecules with no explicit water at 25 °C, in kJ/mol", "methods_and_checks": ["Each cluster is a free molecule, whose name gives the bond that breaks after a dash, or as atoms 1 and 2 of its SMILES, and one step's rate isn't a film's etch rate. The functionals' values are def2-TZVPD single points by PySCF 2.15.1, in SMD water unless another continuum is named, on B3LYP-D4's structures, which a learned potential proposed, and with B3LYP-D4's vibrations. Any CCSD(T) is Psi4 1.11's DLPNO, with MP2's correction to the basis limit and ωB97M-V's solvation. The separate reactants are the cluster alone, and the etchant with its waters, each at 1 mol/L but for water, which is pure.", "Against eight measured equilibria, ωB97M-V's net reactions are 28 kJ/mol (109%) too favourable for the four in which HF replaces a borate's OH, and 6 (47%) off on average for the rest.", {"for": ["HF"], "about": "Against the NBS tables (Wagman et al., J. Phys. Chem. Ref. Data 11, Suppl. 2, 1982), ωB97M-V in SMD hydrates a lone HF 14 kJ/mol (43%) too weakly, and a water 4 kJ/mol (16%) too strongly, which by itself makes the side with HF too high."}], "members": [{"member": "water", "ωB97M-V": 6.5, "PBE0-D3(BJ)": 7.6, "r²SCAN-D4": 5.5, "LC-ωPBE-D3(BJ)": 9.4, "CCSD(T)": 9.1, "ωB97M-V in C-PCM": 7.0}, {"member": "HF", "ωB97M-V": -13.7, "PBE0-D3(BJ)": -11.6, "r²SCAN-D4": -17.3, "LC-ωPBE-D3(BJ)": -9.1, "CCSD(T)": -13.4, "ωB97M-V in C-PCM": -10.6}, {"member": "H₃PO₄", "ωB97M-V": 22.4, "PBE0-D3(BJ)": 22.9, "r²SCAN-D4": 22.5, "LC-ωPBE-D3(BJ)": 22.6, "CCSD(T)": 23.3, "ωB97M-V in C-PCM": 24.5}], "agreement": {"margin": 4.0, "all methods": {"on_each_member's_sign": {"agree": 3, "disagree": 0}, "on_each_pair's_order": {"agree": 3, "disagree": 0}}, "PBE0-D3(BJ) against ωB97M-V": {"on_each_member's_sign": {"agree": 3, "disagree": 0}, "on_each_pair's_order": {"agree": 3, "disagree": 0}, "mean_difference": 1.23, "mean_absolute_difference_as_percent_of_the_mean_size": 8.7, "mean_absolute_difference_in_changes_between_members_as_percent_of_their_mean_size": 4.4}, "r²SCAN-D4 against ωB97M-V": {"on_each_member's_sign": {"agree": 3, "disagree": 0}, "on_each_pair's_order": {"agree": 3, "disagree": 0}, "mean_difference": -1.5, "mean_absolute_difference_as_percent_of_the_mean_size": 11.0, "mean_absolute_difference_in_changes_between_members_as_percent_of_their_mean_size": 10.2}, "LC-ωPBE-D3(BJ) against ωB97M-V": {"on_each_member's_sign": {"agree": 3, "disagree": 0}, "on_each_pair's_order": {"agree": 3, "disagree": 0}, "mean_difference": 2.57, "mean_absolute_difference_as_percent_of_the_mean_size": 18.1, "mean_absolute_difference_in_changes_between_members_as_percent_of_their_mean_size": 12.2}, "CCSD(T) against ωB97M-V": {"on_each_member's_sign": {"agree": 3, "disagree": 0}, "on_each_pair's_order": {"agree": 3, "disagree": 0}, "mean_difference": 1.27, "mean_absolute_difference_as_percent_of_the_mean_size": 8.9, "mean_absolute_difference_in_changes_between_members_as_percent_of_their_mean_size": 6.4}, "ωB97M-V in C-PCM against ωB97M-V": {"on_each_member's_sign": {"agree": 3, "disagree": 0}, "on_each_pair's_order": {"agree": 3, "disagree": 0}, "mean_difference": 1.9, "mean_absolute_difference_as_percent_of_the_mean_size": 13.4, "mean_absolute_difference_in_changes_between_members_as_percent_of_their_mean_size": 7.2}}}]}